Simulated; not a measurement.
{"formula": "Cs3Na3Bi2", "space_group": "P3m1", "property": "spin–orbit splittings at the band edges", "method": {"name": "r²SCAN with spin–orbit coupling", "program": "dft", "known_error": "In our tests on 11 semiconductors with no atom heavier than tellurium, r²SCAN's split-off energies were typically 5% under the measured ones (in Carrier and Wei, arXiv:cond-mat/0403409), while its gaps are usually too narrow, and its spin splittings have had only one test against measurement (Sakano et al., arXiv:1205.3005)."}, "notes": ["The bands, and so the gap, were made self-consistent with spin–orbit coupling, with no atom moved.", "The remaining notes are on the crystal's structure and ground state.", "Without spin–orbit coupling, the gap in r²SCAN+rVV10 of a compound of Pb, Bi or Po can be far wider than the real one, as it is in PbTe and Bi₂Te₃.", "With spin–orbit coupling a gap in r²SCAN+rVV10 is usually too narrow, so it needn't be nearer the real one than the gap without."], "values": {"r²SCAN_gap_without_the_coupling_eV": 0.27, "r²SCAN_gap_with_the_coupling_eV": 0.0}, "structure": {"cell": {"a": 5.683, "c": 12.607}, "sites": [["Cs", "1a", 0, 0, 0], ["Cs", "1a", 0, 0, 0.3303], ["Cs", "1b", "1/3", "2/3", 0.5048], ["Na", "1b", "1/3", "2/3", 0.7943], ["Na", "1c", "2/3", "1/3", 0.1646], ["Na", "1c", "2/3", "1/3", 0.7028], ["Bi", "1a", 0, 0, 0.6867], ["Bi", "1b", "1/3", "2/3", 0.1715]], "relaxed_in": "r²SCAN+rVV10", "starting_structure": "a calculated one from the Open Quantum Materials Database"}, "ground_state": {"method": "r²SCAN+rVV10", "program": "dft", "energy_above_hull_meV_per_atom": 43, "magnetic_order": "none"}, "notes_on_the_results": {"notes": ["With the coupling any gap is under 0.05 eV in this functional, so there are no band edges to tell of.", "The remaining notes are on the crystal's structure and ground state.", "Spin–orbit coupling takes the ground state's density of states at the Fermi level from 0.00 to 0.03 per eV per atom."]}, "run_times": {"this_property": ["r²SCAN single point, 2 runs (8 atoms): 8 s (36 k-points) and 15 s (144 k-points) on 4 vCPUs (Intel Xeon).", "r²SCAN single point with band energies, 2 runs (8 atoms, 72 k-points): 22 s (bands at 12 k-points) and 46 s (bands at 68 k-points) on 4 vCPUs (Intel Xeon).", "r²SCAN+SOC single point with band energies (8 atoms, 75 k-points, with a search for the band edges over many further k-points): 33 s on 16 vCPUs (Intel Xeon).", "Together these used 15 vCPU-minutes."]}}